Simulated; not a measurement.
{"material": "amorphous Hf₀.₈B₀.₂O₁.₉ on Si", "family": "amorphous insulators on silicon, germanium and other cubic channels", "design": {"channel": "Si", "host": "Hf", "guest": "B", "share": 0.2, "nitrogen": 0}, "what": "one cell of amorphous Hf₀.₈B₀.₂O₁.₉", "formula": "Hf32B8O76", "method": "Quenched from the melt with the learned potential PET-MAD, which also gave the vibrations, and relaxed with its cell in r²SCAN (our DFT code). The gap with vibrations is from one snapshot, so its difference from the gap at rest is noisy. A gap is at Γ. It passes over one filled level for every 20 anions, and up to as many empty ones that are spread over fewer than ten atoms. The optical permittivity is from r²SCAN in VASP.", "check_against_measurements": {"summary": "This method failed its check, against internal photoemission from one group on 12 channels and photoemission from seven groups on silicon. Between channels, a change in the insulator's conduction edge over the channel's valence edge was 0.68 eV off (root mean square), where 0.5 was allowed and predicting no change gives 0.70. A change of insulator was 0.69 eV off for electrons, against 0.64, and 0.87 for holes, against 0.92. Without silica, both were about twice as far off as predicting no change. Against internal photoemission, the conduction edges of insulators other than silica lay 0.5 eV too low on silicon, on average, and 0.5 eV too high on germanium. Barriers for holes were 0.7 eV too high on average, and Al₂O₃'s and HfO₂'s on silicon 0.9 to 2.3 eV too high. Nine of the alloy channels weren't compared, SiGe among them. The channel's gap, which the barrier for electrons subtracts, is unchecked, as are the density, the permittivity and the bonds.", "properties": {}}, "caveats": ["By our own rule, a cell is partly crystallised if its cations' strongest Bragg peak is over half a perfect crystal's. Glassy ones have 0.15 to 0.4 of it, and some lie between.", "The hybrid's gaps of these glasses can miss those of real films by about 2 eV either way. Silica's is 9.9 eV against a measured 8.9 (Afanas'ev and Stesmans, 2000)."], "quench_ps": 13.8, "partly_crystallised": false, "density_g_cm3": 7.626, "optical_permittivity_zz": 3.704, "gap_ev": {"r2scan": 4.503, "hse06": 5.624, "dielectric_dependent_pbe0": 6.587, "dielectric_dependent_pbe0_with_vibrations": 6.259}, "cations": {"B": {"anions_around": 3.125, "median_bond_angstrom": 1.395}, "Hf": {"anions_around": 6.219, "median_bond_angstrom": 2.087}}, "largest_force_left_ev_angstrom": 0.054, "structure_from_learned_potential": {"lattice_angstrom": [[11.522, 0.0, 0.0], [0.0, 11.522, 0.0], [0.0, 0.0, 11.522]], "sites_fractional": [["O", 0.7681, 0.4981, 0.084], ["B", 0.5952, 0.4816, 0.5409], ["O", 0.6934, 0.138, 0.7696], ["O", 0.1466, 0.3315, 0.035], ["Hf", 0.9555, 0.3671, 0.8732], ["O", 0.8122, 0.1496, 0.3314], ["Hf", 0.8812, 0.8573, 0.0312], ["O", 0.5614, 0.2945, 0.8914], ["Hf", 0.4589, 0.249, 0.4837], ["O", 0.9089, 0.0317, 0.9998], ["O", 0.2643, 0.8172, 0.1114], ["Hf", 0.6442, 0.6272, 0.1069], ["O", 0.8846, 0.6322, 0.2878], ["Hf", 0.5567, 0.1188, 0.9189], ["O", 0.4528, 0.6759, 0.1144], ["O", 0.3713, 0.5913, 0.3235], ["Hf", 0.1747, 0.778, 0.9447], ["Hf", 0.7257, 0.657, 0.6283], ["O", 0.4648, 0.1115, 0.3842], ["Hf", 0.6565, 0.3155, 0.7417], ["O", 0.4252, 0.1008, 0.7966], ["O", 0.3609, 0.3378, 0.3593], ["O", 0.3072, 0.2481, 0.5822], ["O", 0.1075, 0.3683, 0.5911], ["O", 0.4527, 0.0499, 0.0398], ["Hf", 0.0332, 0.6458, 0.6926], ["O", 0.9396, 0.3767, 0.4276], ["O", 0.1561, 0.4944, 0.3633], ["Hf", 0.2517, 0.0753, 0.8368], ["O", 0.6116, 0.6253, 0.9296], ["O", 0.5564, 0.3951, 0.4728], ["Hf", 0.7243, 0.6324, 0.3692], ["O", 0.3191, 0.4717, 0.1464], ["O", 0.2757, 0.9213, 0.9173], ["O", 0.6344, 0.0762, 0.203], ["O", 0.4201, 0.9938, 0.5777], ["O", 0.9509, 0.234, 0.7261], ["Hf", 0.8398, 0.1051, 0.6727], ["Hf", 0.1433, 0.0878, 0.291], ["O", 0.1163, 0.5876, 0.153], ["O", 0.3028, 0.4808, 0.5468], ["Hf", 0.4103, 0.9118, 0.4311], ["Hf", 0.4187, 0.8709, 0.0521], ["O", 0.6061, 0.5934, 0.4994], ["B", 0.1922, 0.3022, 0.931], ["B", 0.6945, 0.8982, 0.485], ["Hf", 0.2678, 0.631, 0.4567], ["O", 0.0821, 0.9201, 0.2624], ["O", 0.2804, 0.1204, 0.2032], ["O", 0.1933, 0.7439, 0.3208], ["O", 0.1414, 0.3538, 0.833], ["B", 0.9878, 0.1119, 0.9537], ["O", 0.6023, 0.8449, 0.0584], ["O", 0.9393, 0.4888, 0.72], ["Hf", 0.6146, 0.795, 0.8779], ["B", 0.2245, 0.152, 0.5766], ["O", 0.6181, 0.7461, 0.7138], ["O", 0.6707, 0.738, 0.2503], ["O", 0.2441, 0.942, 0.3713], ["O", 0.1813, 0.5763, 0.7315], ["B", 0.8592, 0.8462, 0.7656], ["Hf", 0.9344, 0.5864, 0.1018], ["O", 0.3592, 0.7647, 0.5015], ["Hf", 0.466, 0.4431, 0.2427], ["Hf", 0.8015, 0.1085, 0.1386], ["O", 0.5856, 0.9622, 0.8363], ["O", 0.0787, 0.6443, 0.5206], ["O", 0.6383, 0.4762, 0.6544], ["O", 0.5179, 0.2846, 0.1844], ["O", 0.7651, 0.9603, 0.3948], ["O", 0.2645, 0.6341, 0.9781], ["O", 0.8018, 0.8343, 0.8723], ["O", 0.9743, 0.4398, 0.2098], ["Hf", 0.4334, 0.5832, 0.9451], ["Hf", 0.2812, 0.6556, 0.1766], ["O", 0.988, 0.1346, 0.2053], ["O", 0.8875, 0.0867, 0.5092], ["O", 0.6864, 0.9695, 0.5886], ["O", 0.5455, 0.2143, 0.6292], ["O", 0.1747, 0.1531, 0.4664], ["Hf", 0.2582, 0.4331, 0.7137], ["O", 0.7393, 0.775, 0.4965], ["Hf", 0.6795, 0.3526, 0.033], ["B", 0.17, 0.8629, 0.315], ["O", 0.894, 0.9505, 0.7298], ["Hf", 0.2039, 0.3439, 0.4483], ["O", 0.7963, 0.289, 0.1621], ["Hf", 0.9295, 0.3608, 0.6039], ["O", 0.3893, 0.4784, 0.8142], ["O", 0.7727, 0.3687, 0.8715], ["O", 0.0839, 0.7697, 0.7991], ["O", 0.1995, 0.0898, 0.6695], ["Hf", 0.9864, 0.5489, 0.3962], ["O", 0.4415, 0.7644, 0.9047], ["O", 0.9516, 0.2243, 0.9675], ["Hf", 0.5482, 0.0392, 0.6758], ["O", 0.6977, 0.1681, 0.0109], ["O", 0.2796, 0.227, 0.9159], ["O", 0.8698, 0.7409, 0.7029], ["O", 0.5845, 0.8852, 0.4196], ["Hf", 0.6396, 0.9089, 0.2453], ["O", 0.5382, 0.4726, 0.0652], ["O", 0.6225, 0.527, 0.2695], ["B", 0.8225, 0.0653, 0.413], ["O", 0.0247, 0.7662, 0.0384], ["O", 0.8045, 0.9311, 0.1674], ["Hf", 0.155, 0.4173, 0.1786], ["O", 0.8436, 0.5644, 0.5063], ["O", 0.1195, 0.2829, 0.2975], ["O", 0.9759, 0.5121, 0.9569], ["Hf", 0.9277, 0.2826, 0.2766], ["O", 0.8055, 0.7064, 0.0691], ["O", 0.0867, 0.0781, 0.9026], ["Hf", 0.4555, 0.1234, 0.2074], ["O", 0.4574, 0.9228, 0.234], ["O", 0.7742, 0.2808, 0.6115]]}, "structure_after_r2scan": {"lattice_angstrom": [[11.401, -0.175, 0.012], [-0.175, 11.398, -0.243], [0.012, -0.243, 11.761]], "sites_fractional": [["O", 0.766, 0.496, 0.0896], ["B", 0.6017, 0.4724, 0.5432], ["O", 0.6853, 0.1394, 0.769], ["O", 0.1495, 0.3289, 0.03], ["Hf", 0.9543, 0.364, 0.8704], ["O", 0.8133, 0.1509, 0.3375], ["Hf", 0.8901, 0.8524, 0.0349], ["O", 0.5579, 0.2918, 0.8974], ["Hf", 0.4577, 0.235, 0.4924], ["O", 0.908, 0.0274, 0.9979], ["O", 0.2625, 0.8116, 0.1077], ["Hf", 0.6432, 0.6286, 0.1074], ["O", 0.8861, 0.6348, 0.2912], ["Hf", 0.5545, 0.1146, 0.9175], ["O", 0.4542, 0.6785, 0.1149], ["O", 0.375, 0.5983, 0.3248], ["Hf", 0.1784, 0.7625, 0.9422], ["Hf", 0.7231, 0.6601, 0.6251], ["O", 0.4716, 0.1136, 0.3702], ["Hf", 0.6538, 0.3211, 0.7495], ["O", 0.4198, 0.0848, 0.7947], ["O", 0.369, 0.3351, 0.3669], ["O", 0.3042, 0.2583, 0.5853], ["O", 0.1104, 0.3716, 0.5915], ["O", 0.4543, 0.046, 0.0389], ["Hf", 0.0335, 0.6467, 0.6921], ["O", 0.9409, 0.3808, 0.4319], ["O", 0.1587, 0.4989, 0.3648], ["Hf", 0.2426, 0.064, 0.8281], ["O", 0.6148, 0.6246, 0.9328], ["O", 0.565, 0.378, 0.4803], ["Hf", 0.7243, 0.6366, 0.3693], ["O", 0.3171, 0.4656, 0.1572], ["O", 0.2697, 0.9136, 0.9143], ["O", 0.6374, 0.0764, 0.1989], ["O", 0.4222, 0.0341, 0.5561], ["O", 0.9525, 0.233, 0.7229], ["Hf", 0.8332, 0.1021, 0.6716], ["Hf", 0.1425, 0.0902, 0.2883], ["O", 0.1179, 0.5831, 0.1548], ["O", 0.3022, 0.4954, 0.5477], ["Hf", 0.41, 0.9273, 0.4193], ["Hf", 0.4201, 0.8666, 0.0535], ["O", 0.6096, 0.5821, 0.4975], ["B", 0.1935, 0.2994, 0.9254], ["B", 0.6916, 0.9016, 0.4819], ["Hf", 0.2712, 0.6416, 0.4565], ["O", 0.0774, 0.9171, 0.2579], ["O", 0.2808, 0.1225, 0.2018], ["O", 0.1929, 0.7471, 0.3194], ["O", 0.1466, 0.3549, 0.8322], ["B", 0.9833, 0.1078, 0.946], ["O", 0.6065, 0.8449, 0.0594], ["O", 0.9403, 0.4871, 0.7206], ["Hf", 0.6172, 0.794, 0.8801], ["B", 0.2212, 0.1577, 0.5749], ["O", 0.6164, 0.7431, 0.7181], ["O", 0.6728, 0.7389, 0.2522], ["O", 0.2417, 0.9507, 0.3637], ["O", 0.1807, 0.5825, 0.7415], ["B", 0.8601, 0.8447, 0.7707], ["Hf", 0.9354, 0.5852, 0.1075], ["O", 0.3572, 0.7864, 0.5004], ["Hf", 0.4634, 0.4409, 0.2489], ["Hf", 0.8031, 0.1078, 0.132], ["O", 0.5867, 0.9577, 0.8328], ["O", 0.0858, 0.6494, 0.5249], ["O", 0.6432, 0.4779, 0.6557], ["O", 0.5255, 0.2872, 0.1741], ["O", 0.7683, 0.9591, 0.3945], ["O", 0.2666, 0.6184, 0.9827], ["O", 0.8086, 0.8265, 0.8775], ["O", 0.9724, 0.4402, 0.2167], ["Hf", 0.435, 0.5752, 0.9456], ["Hf", 0.2831, 0.6542, 0.1783], ["O", 0.9861, 0.1372, 0.2018], ["O", 0.8892, 0.0921, 0.5114], ["O", 0.6846, 0.9778, 0.5846], ["O", 0.54, 0.2191, 0.6407], ["O", 0.1752, 0.1581, 0.4642], ["Hf", 0.2564, 0.4378, 0.7101], ["O", 0.7296, 0.7792, 0.4974], ["Hf", 0.6736, 0.3484, 0.0419], ["B", 0.1665, 0.8651, 0.3104], ["O", 0.8841, 0.9525, 0.7354], ["Hf", 0.2084, 0.3526, 0.4478], ["O", 0.794, 0.2865, 0.1669], ["Hf", 0.9311, 0.3562, 0.6037], ["O", 0.3951, 0.4754, 0.8069], ["O", 0.7726, 0.3667, 0.8775], ["O", 0.0737, 0.7718, 0.8065], ["O", 0.1976, 0.0908, 0.662], ["Hf", 0.9879, 0.5546, 0.3977], ["O", 0.4411, 0.7579, 0.9078], ["O", 0.9494, 0.2213, 0.9599], ["Hf", 0.5435, 0.0426, 0.6764], ["O", 0.6975, 0.163, 0.0079], ["O", 0.2752, 0.2177, 0.9086], ["O", 0.8701, 0.7413, 0.7012], ["O", 0.5819, 0.8908, 0.4159], ["Hf", 0.6438, 0.9105, 0.2443], ["O", 0.5336, 0.4737, 0.0657], ["O", 0.6207, 0.5262, 0.2698], ["B", 0.8248, 0.0677, 0.415], ["O", 0.0304, 0.7579, 0.0402], ["O", 0.809, 0.9321, 0.1673], ["Hf", 0.1504, 0.4112, 0.1764], ["O", 0.8465, 0.5756, 0.5047], ["O", 0.1201, 0.2844, 0.2993], ["O", 0.977, 0.5059, 0.9651], ["Hf", 0.9241, 0.2829, 0.2816], ["O", 0.8086, 0.7049, 0.0733], ["O", 0.0782, 0.0713, 0.889], ["Hf", 0.4593, 0.1257, 0.2014], ["O", 0.4575, 0.9225, 0.2312], ["O", 0.7712, 0.2805, 0.621]]}, "run_times": ["r²SCAN and HSE06 on the channel's crystal in our DFT code (8 atoms): 26 s on 16 vCPUs (Intel Xeon).", "melt, quench and vibrations of the glass with PET-MAD, 6 runs (116 atoms): 1,076 to 4,463 s each on 4 vCPUs (AMD EPYC, Intel Xeon).", "r²SCAN relaxation of the glass in our DFT code, 6 runs (116 atoms): 196 to 1,174 s each on 16 vCPUs (AMD EPYC, Intel Xeon).", "levels of the glass in our DFT code, once with HSE06 and twice with dielectric-dependent PBE0, 6 runs (116 atoms): 834 to 1,668 s each on 16 vCPUs (Intel Xeon).", "melt and quench of the insulator on the channel with PET-MAD, 10 runs (220 atoms): 601 to 1,314 s each on 16 vCPUs (AMD EPYC, Intel Xeon).", "r²SCAN relaxation of the stack in our DFT code, 10 runs (220 atoms): 128 to 435 s each on 16 vCPUs (AMD EPYC, Intel Xeon)."]}